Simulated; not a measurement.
{"formula": "Ru6Ga5Al", "space_group": "Cmmm", "property": "optical response and colour of a metal", "method": {"name": "r²SCAN", "program": "dft", "known_error": "In our tests on 21 metals, its reflectance near 633 nm missed the measured one by 4 percentage points in the median, but by 19 to 28 in copper, TiN and AuAl₂, and in an earlier test by 38 in VN."}, "notes": ["The spectrum is that of independent particles, without local fields or spin–orbit coupling. The free electrons' damping isn't calculated, but taken as 0.1 eV. The transitions between bands are smeared by 0.1 eV, and their lifetimes, which would smooth peaks and dips, are left out.", "A reflectance is a flat surface's at normal incidence, and the colour is that of its mirror reflection in daylight. They and ε are means over polarisations. The film is free-standing and has that mean ε, and the sunlight is AM1.5G. The sphere is far smaller than the wavelength, and a value for a range is a mean over photon energy. The dip is the lowest clear local minimum from 390 to 750 nm, and its place is only rough.", "The lowest plasmon is taken as the first energy at which ε₁ rises through zero with an ε₂ under 2, or under 5 if that zero is sharp. The strongest peak of energy loss can lie far higher."], "structure": {"cell": {"a": 4.238, "b": 12.716, "c": 5.984}, "sites": [["Ru", "4k", 0, 0, 0.248], ["Ru", "8n", 0, 0.3327, 0.2508], ["Ga", "2b", 0.5, 0, 0], ["Ga", "4i", 0, 0.1666, 0], ["Ga", "4j", 0, 0.1645, 0.5], ["Al", "2c", 0.5, 0, 0.5]], "relaxed_in": "r²SCAN", "starting_structure": "a calculated one from the Alexandria database"}, "values": {"unscreened_plasma_energy_of_free_electrons_eV": 6.81, "least_unscreened_plasma_energy_over_polarisations_eV": 6.61, "polarisation_of_plasmon_and_onset": "none, as they are those of the mean ε", "lowest_plasmon_eV": 1.99, "interband_onset_eV": null, "width_of_clear_window_above_plasmon_eV": 0.0, "reflectance_percent": {"450 nm": 44, "550 nm": 28, "633 nm": 32, "650 nm": 42}, "permittivity_at_633_nm": {"ε1": -0.77, "ε2": 3.8}, "dip_in_reflectance": {"wavelength_nm": 590, "reflectance_percent": 23}, "interband_ε2": {"0.5 eV": 33, "0.75 eV": 10, "1 eV": 5.1, "1.25 eV": 2.8, "1.5 eV": 1.8, "2 eV": 3.4, "3 eV": 11, "5 eV": 5.5}, "plasmonic_quality_−ε1/ε2_at_633_nm": 0.2, "colour_CIELAB": {"L*": 61, "a*": 4, "b*": -17, "C*": 17}, "sunlight_absorbed_by_an_opaque_piece_percent": 34, "daylight_through_a_10_nm_film_percent": 53, "width_of_hyperbolic_range_eV": 0.0, "absorption_of_a_small_sphere_in_water_um2_per_um3": {"400 to 700 nm": 22, "700 to 1350 nm": 5.8}, "mean_interband_ε2_from_800_to_2500_nm": 7.9}, "ground_state": {"method": "r²SCAN", "program": "dft", "energy_above_hull_meV_per_atom": 2, "magnetic_order": "none"}, "notes_on_the_results": {"notes": ["The free electrons' plasma energy is 6.81 eV (6.9 along a, 6.6 along b and 6.9 along c). With the transitions between bands, the lowest plasmon lies at 1.99 eV, where the mean ε₁ rises through zero and ε₂, with the free electrons' part, is 4.0. With such a loss a zero counts only if its width is under a fifth of its energy, and this one's width is 0.36 eV.", "Up to 8 eV, the mean ε₂ of the transitions between bands has local peaks of 14 at 2.7 eV and 14 at 3.9 eV. It is already over 1 at 0.3 eV, the lowest energy that is looked at, so no onset is given. It is over 1 at the plasmon, so no clear window, in which it would stay under 1, opens there.", "Between 0.5 and 5 eV, a small sphere of it in water absorbs with its most prominent peak at 1.84 eV, where its cross-section for each volume is 57 μm² per μm³ and ε is −3.7 + 3.4i. By 5 eV that cross-section has risen further, to 79. The sphere's plasmon needs ε₁ near −3.5 and a small ε₂."]}, "run_times": {"this_property": ["r²SCAN single point with independent-particle optics (12 atoms, 420 k-points, 210-point k-mesh for the optics, 166 bands, k·p interpolation between the k-points): 2.0 min on 4 vCPUs (AMD EPYC)."]}}